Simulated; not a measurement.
{"material": "amorphous SiO₂/largely crystalline HfO₂ with an oxide layer of 75% Pm and 25% Eu", "family": "dipole layers between amorphous silica and largely crystalline hafnia", "design": {"dopant": "Eu", "codopant": "Pm", "share": 75}, "added_cations_1e14_per_cm2": {"Eu": 1.81, "Pm": 5.44}, "method": "Learned potentials made this structure. NEP89 quenched the two films, and PET-MAD relaxed them, and then, with every mass set to 25 u, melted the middle of the stack at 5000 K, held it at 3200 K for 4.5 ps, cooled it to 1400 K in 9 ps and then to 100 K, and relaxed it. r²SCAN in VASP at 420 eV (PAW, Γ point, dipole correction) then relaxed it for up to 12 steps, towards 0.12 eV/Å. Atoms tagged 0 stayed where the potentials put them, and those tagged 2 moved as one body. A threshold shift is the vacuum step of a blank, which is the same stack with a layer of HfO₂, less this stack's. The learned potential is poor for open 4f shells, so it melted Y in place of Eu, and only the DFT relaxation tells the two apart. There Eu is trivalent, with its 4f electrons held in the core, so their levels are left out of the gap. The learned potential is poor for open 4f shells, so it melted La in place of Pm, and only the DFT relaxation tells the two apart. There Pm is trivalent, with its 4f electrons held in the core, so their levels are left out of the gap. Our DFT code has no PAW file of Eu, Gd or Yb with 4f in the core, so VASP calculated these cells. The undoped ones are our DFT code's.", "check_against_measurements": "This method missed its check: for six elements, differences between mean shifts were 0.32 V off, where 0.25 was allowed and predicting no change gives 0.44. That supports a large change's direction, and not its size. The other quantities are unchecked. No measured shift was compared for Eu. No measured shift was compared for Pm.", "limits": "There is no silicon channel, gate metal or fixed charge, and the layer was put at the interface by hand. The potentials have no explicit long-range electrostatics. PET-MAD's energies favour large dipoles more than r²SCAN's do, so it probably exaggerates differences between layers. The slab's free faces can set its gap. The melt's height is fixed by an assumed volume for each oxide, which the added thickness mostly repeats.", "note": "This is one small glass. Its step scatters from glass to glass by 0.6 to 1.2 V, depending on the layer, so only the mean of many is a prediction. A state's shares are of its weight inside VASP's PAW spheres, and another division would give other shares.", "caution": "Some of these results are doubtful; see the notes after them.", "zero_of_the_shifts": "The blank only adds HfO₂ to HfO₂, which should shift nothing, yet its vacuum step lies 0.26 ± 0.05 V from that of the stack with no layer, for an unknown cause. So the zero of these shifts is unsure by about that much, and those from the blank were mostly more negative than the measured ones.", "threshold_shift_of_all_cells_V": {"mean": -0.5, "standard_error": 0.063, "cells": 128, "mean_from_the_stack_with_no_layer": -0.236}, "r2SCAN": {"vacuum_step_hafnia_less_silica_eV": -0.077, "slab_gap_eV": 4.201, "highest_filled_state_shares": {"O": 0.9, "Si": 0.0, "Hf": 0.05, "Eu": 0.01, "Pm": 0.04}, "lowest_empty_state_shares": {"O": 0.42, "Si": 0.18, "Hf": 0.02, "Eu": 0.07, "Pm": 0.31}, "threshold_shift_V": -0.697, "largest_force_left_eV_per_angstrom": 0.38, "dopants": {"Eu": {"effective_coordination_number": 6.04, "oxygen_bond_angstrom": 2.354, "share_of_its_oxygens_on_Si": 0.23, "share_of_its_oxygens_on_Hf": 0.69}, "Pm": {"effective_coordination_number": 4.75, "oxygen_bond_angstrom": 2.325, "share_of_its_oxygens_on_Si": 0.54, "share_of_its_oxygens_on_Hf": 0.33}}, "Si_O_Si_bridges": 42, "oxygens_on_one_Si": 12, "O_O_bonds": 0}, "structure_from_the_learned_potentials": {"cell_angstrom": [10.5, 10.5, 29.0], "elements": "O O O O O O Si O O O O Si O Si O O O O O O Si Si O O O Si O O Si Si O O Si O O O Si Si O O O Si O Si O Si O O O O O Si Si Si O O Si Si O Si O Si O Si O O O Si O O O Si O O O Hf O O O Hf Hf Hf O O O Hf Hf O O O O O O O O O O O Hf O O Hf O Hf O Hf O O Hf Hf O O Hf O O Hf Hf Hf O O O O O Hf Hf Hf O O O O O O Hf O O O Hf Hf O O Hf Hf O O O O Eu O Pm O Eu O O Pm Pm O O O Pm Pm Pm O O O", "tags": "10001101011011010100010001101011110100110100101110011000110110110010001012112222121121221212222111111221211221212112211222212111121221121112221211111111111111111111", "positions_angstrom": [[1.29, 6.661, 12.939], [0.661, 9.747, 8.046], [6.392, 0.08, 5.781], [7.056, 6.276, 7.671], [9.662, 1.838, 11.862], [6.543, 4.302, 9.402], [3.548, 4.322, 8.293], [0.1, 4.339, 12.472], [1.014, 5.761, 5.423], [1.659, 8.598, 10.181], [6.071, 8.891, 14.757], [2.032, 4.522, 5.722], [3.936, 7.065, 11.56], [6.617, 9.811, 9.858], [0.21, 8.219, 5.928], [8.927, 2.298, 9.37], [8.786, 9.761, 6.771], [3.75, 5.324, 9.53], [6.623, 9.384, 8.196], [3.448, 2.837, 8.94], [7.683, 5.137, 8.602], [1.796, 7.944, 13.882], [4.848, 4.446, 7.324], [6.923, 8.059, 5.846], [3.56, 4.6, 5.07], [10.154, 6.404, 9.405], [5.42, 4.922, 11.667], [0.083, 6.417, 7.835], [1.678, 9.956, 9.27], [8.781, 2.547, 7.796], [7.327, 8.621, 10.788], [2.702, 4.689, 11.816], [0.94, 9.387, 11.475], [1.908, 9.225, 12.753], [0.452, 0.403, 5.668], [0.41, 4.15, 16.47], [10.4, 6.648, 6.225], [6.131, 1.59, 6.349], [0.791, 5.823, 10.403], [8.57, 6.981, 12.366], [1.228, 3.154, 5.273], [1.218, 5.406, 11.924], [7.602, 1.926, 6.908], [0.953, 1.858, 6.234], [9.633, 7.859, 9.87], [5.069, 4.354, 5.717], [8.79, 5.566, 9.683], [5.164, 9.941, 10.485], [5.064, 2.494, 10.887], [2.431, 1.623, 6.844], [10.278, 2.245, 7.288], [10.425, 2.753, 13.019], [8.4, 1.898, 10.833], [3.51, 1.493, 8.036], [5.62, 2.829, 5.397], [5.017, 1.381, 7.502], [5.45, 4.109, 16.327], [6.108, 3.672, 10.842], [8.871, 6.285, 5.738], [3.972, 5.557, 11.139], [1.208, 0.337, 10.641], [7.275, 6.494, 6.08], [4.471, 2.878, 15.91], [8.804, 8.103, 11.268], [2.263, 4.556, 7.334], [8.531, 4.134, 7.664], [7.551, 0.573, 10.422], [10.399, 9.663, 6.601], [6.222, 5.468, 5.325], [3.064, 0.186, 8.845], [9.885, 9.221, 11.901], [7.186, 9.444, 6.66], [8.307, 6.672, 15.457], [4.029, 10.209, 23.917], [5.817, 6.635, 18.31], [9.359, 7.999, 19.752], [9.266, 2.562, 21.916], [7.526, 7.769, 23.872], [7.531, 10.211, 23.92], [5.777, 3.81, 23.5], [5.746, 2.697, 19.786], [7.528, 1.151, 22.395], [9.19, 1.403, 18.453], [7.457, 1.402, 20.238], [4.027, 2.516, 23.867], [0.553, 0.185, 18.452], [4.032, 6.396, 22.394], [9.278, 0.032, 22.106], [2.455, 4.066, 18.1], [4.026, 4.959, 23.925], [0.466, 9.202, 20.006], [2.272, 2.556, 21.915], [0.532, 4.956, 23.93], [9.274, 7.81, 21.914], [5.78, 0.033, 22.103], [5.842, 9.26, 18.055], [9.304, 6.527, 18.269], [5.751, 1.321, 18.269], [2.325, 2.779, 19.778], [7.56, 6.636, 20.25], [0.538, 6.669, 20.232], [5.781, 9.061, 23.492], [5.774, 2.559, 21.912], [3.978, 5.418, 18.542], [7.527, 4.961, 23.929], [9.204, 2.816, 19.845], [8.947, 3.993, 18.101], [0.522, 2.514, 23.87], [9.276, 3.811, 23.504], [5.81, 8.053, 19.784], [5.78, 5.28, 22.11], [2.387, 1.452, 18.234], [7.528, 6.399, 22.4], [2.182, 9.417, 18.236], [9.379, 2.954, 14.243], [2.282, 9.058, 23.492], [0.532, 6.393, 22.397], [7.503, 0.109, 18.466], [4.097, 3.945, 19.977], [2.288, 7.805, 21.908], [7.521, 2.518, 23.873], [4.036, 7.767, 23.865], [9.28, 5.284, 22.117], [2.184, 8.004, 19.761], [4.028, 1.147, 22.392], [0.533, 5.194, 18.172], [9.336, 9.34, 18.02], [7.579, 9.147, 19.931], [0.589, 1.426, 20.19], [0.537, 7.764, 23.864], [4.058, 10.211, 16.436], [2.28, 5.278, 22.107], [9.279, 9.062, 23.497], [0.366, 1.066, 16.535], [7.419, 3.968, 20.07], [0.53, 10.205, 23.923], [7.538, 5.406, 18.642], [3.994, 0.037, 18.448], [4.02, 1.406, 20.232], [2.276, 0.03, 22.104], [0.527, 1.146, 22.397], [2.278, 3.81, 23.5], [4.006, 6.638, 20.208], [5.781, 7.808, 21.908], [2.252, 6.586, 18.214], [6.874, 3.952, 15.568], [9.11, 2.46, 16.399], [4.566, 5.503, 16.367], [9.047, 8.692, 15.674], [4.47, 0.524, 13.269], [4.737, 8.029, 16.127], [7.764, 0.542, 16.393], [0.632, 8.255, 14.925], [8.267, 5.249, 13.891], [4.979, 8.78, 12.556], [7.504, 3.112, 11.512], [4.049, 9.126, 19.919], [5.821, 4.062, 18.002], [5.654, 0.804, 15.287], [3.274, 1.6, 11.815], [2.057, 2.577, 16.026], [0.491, 3.916, 19.735], [1.4, 2.226, 13.404], [3.31, 7.841, 14.432]]}, "structure_after_r2SCAN": {"cell_angstrom": [10.5, 10.5, 29.0], "elements": "O O O O O O Si O O O O Si O Si O O O O O O Si Si O O O Si O O Si Si O O Si O O O Si Si O O O Si O Si O Si O O O O O Si Si Si O O Si Si O Si O Si O Si O O O Si O O O Si O O O Hf O O O Hf Hf Hf O O O Hf Hf O O O O O O O O O O O Hf O O Hf O Hf O Hf O O Hf Hf O O Hf O O Hf Hf Hf O O O O O Hf Hf Hf O O O O O O Hf O O O Hf Hf O O Hf Hf O O O O Eu O Pm O Eu O O Pm Pm O O O Pm Pm Pm O O O", "tags": "10001101011011010100010001101011110100110100101110011000110110110010001012112222121121221212222111111221211221212112211222212111121221121112221211111111111111111111", "positions_angstrom": [[1.165, 6.484, 12.762], [0.661, 9.747, 8.046], [6.392, 0.08, 5.781], [7.056, 6.276, 7.671], [9.565, 1.651, 11.777], [6.541, 4.289, 9.38], [3.548, 4.322, 8.293], [0.12, 4.15, 11.926], [1.014, 5.761, 5.423], [1.678, 8.638, 10.212], [5.964, 8.837, 14.015], [2.032, 4.522, 5.722], [3.877, 6.95, 11.576], [6.567, 9.67, 9.854], [0.21, 8.219, 5.928], [8.861, 2.191, 9.339], [8.786, 9.761, 6.771], [3.834, 5.292, 9.53], [6.623, 9.384, 8.196], [3.448, 2.837, 8.94], [7.683, 5.137, 8.602], [1.574, 7.714, 13.813], [4.848, 4.446, 7.324], [6.923, 8.059, 5.846], [3.56, 4.6, 5.07], [10.209, 6.336, 9.4], [5.492, 4.86, 11.689], [0.083, 6.417, 7.835], [1.681, 9.969, 9.277], [8.781, 2.547, 7.796], [7.406, 8.484, 10.622], [2.758, 4.539, 11.753], [0.876, 9.421, 11.481], [1.765, 9.084, 12.773], [0.452, 0.403, 5.668], [0.303, 3.78, 15.911], [10.4, 6.648, 6.225], [6.131, 1.59, 6.349], [0.973, 5.718, 10.18], [8.551, 7.069, 12.528], [1.228, 3.154, 5.273], [1.257, 5.28, 11.722], [7.602, 1.926, 6.908], [0.953, 1.858, 6.234], [9.781, 7.75, 10.021], [5.069, 4.354, 5.717], [8.801, 5.554, 9.686], [5.096, 9.688, 10.423], [5.003, 2.472, 10.82], [2.431, 1.623, 6.844], [10.278, 2.245, 7.288], [10.282, 2.776, 12.743], [8.301, 1.773, 10.78], [3.51, 1.493, 8.036], [5.62, 2.829, 5.397], [5.017, 1.381, 7.502], [5.193, 3.719, 15.696], [6.083, 3.598, 10.779], [8.871, 6.285, 5.738], [4.025, 5.48, 11.144], [1.212, 0.377, 10.646], [7.275, 6.494, 6.08], [4.214, 2.494, 15.323], [8.811, 8.077, 11.308], [2.263, 4.556, 7.334], [8.531, 4.134, 7.664], [7.394, 0.498, 10.428], [10.399, 9.663, 6.601], [6.222, 5.468, 5.325], [3.064, 0.186, 8.845], [9.805, 9.307, 11.867], [7.186, 9.444, 6.66], [7.312, 6.497, 15.159], [3.87, 9.77, 23.199], [5.616, 6.205, 17.675], [9.184, 7.56, 19.039], [9.107, 2.124, 21.197], [7.366, 7.33, 23.153], [7.372, 9.773, 23.202], [5.618, 3.371, 22.781], [5.589, 2.27, 19.084], [7.369, 0.713, 21.676], [9.05, 0.945, 17.817], [7.281, 0.979, 19.539], [3.868, 2.077, 23.148], [0.392, -0.241, 17.751], [3.873, 5.957, 21.675], [9.12, -0.407, 21.388], [2.297, 3.652, 17.499], [3.867, 4.52, 23.207], [0.269, 8.753, 19.264], [2.113, 2.117, 21.196], [0.373, 4.517, 23.211], [9.114, 7.371, 21.196], [5.622, -0.406, 21.384], [5.802, 8.809, 17.392], [9.143, 6.052, 17.597], [5.621, 0.902, 17.536], [2.159, 2.34, 19.112], [7.398, 6.216, 19.536], [0.38, 6.232, 19.532], [5.622, 8.622, 22.774], [5.615, 2.121, 21.193], [3.807, 4.997, 17.914], [7.368, 4.522, 23.211], [9.008, 2.408, 19.152], [8.692, 3.53, 17.407], [0.363, 2.075, 23.152], [9.116, 3.372, 22.786], [5.682, 7.633, 19.116], [5.621, 4.842, 21.391], [2.232, 1.027, 17.571], [7.369, 5.96, 21.681], [2.03, 9.018, 17.592], [9.124, 3.214, 13.784], [2.123, 8.619, 22.774], [0.373, 5.954, 21.679], [7.379, -0.332, 17.826], [3.955, 3.505, 19.313], [2.129, 7.366, 21.189], [7.362, 2.079, 23.154], [3.876, 7.328, 23.147], [9.121, 4.845, 21.399], [2.025, 7.59, 19.071], [3.869, 0.708, 21.674], [0.415, 4.826, 17.577], [9.094, 8.879, 17.29], [7.449, 8.737, 19.302], [0.47, 0.971, 19.494], [0.378, 7.325, 23.146], [3.98, 9.812, 15.842], [2.121, 4.839, 21.389], [9.12, 8.624, 22.779], [0.231, 0.686, 15.884], [7.238, 3.557, 19.379], [0.371, 9.766, 23.204], [7.359, 4.991, 17.931], [3.812, -0.382, 17.781], [3.88, 0.972, 19.531], [2.118, -0.409, 21.385], [0.368, 0.707, 21.678], [2.119, 3.371, 22.781], [3.83, 6.211, 19.543], [5.622, 7.37, 21.189], [2.089, 6.162, 17.576], [6.562, 3.554, 14.846], [8.97, 2.055, 15.745], [4.333, 5.104, 15.734], [8.561, 8.415, 14.96], [4.046, 0.637, 13.011], [4.993, 7.52, 15.558], [7.644, 0.09, 15.688], [0.281, 7.949, 14.716], [7.695, 5.083, 13.513], [4.391, 8.911, 12.408], [7.468, 3.041, 11.452], [3.92, 8.671, 19.197], [5.643, 3.652, 17.327], [5.482, 0.544, 14.883], [3.037, 1.878, 11.651], [1.911, 2.234, 15.543], [0.296, 3.465, 19.052], [1.205, 2.205, 13.26], [3.085, 7.56, 14.321]]}, "notes_on_the_results": {"known_limit": "Where our DFT code holds a lanthanide's 4f shell in the core, it uses pslibrary's PAW files with an added f projector. That projector was set by agreement with VASP, so a repeat in VASP isn't wholly independent. "}, "run_times": ["melt and quench of 2 cells with the learned potential PET-MAD, 64 runs (164 atoms): 1,916 to 7,999 s each on 4 vCPUs (AMD EPYC, Intel Xeon).", "r²SCAN relaxation in VASP, 128 runs (164 atoms): 861 to 7,116 s each on 16 vCPUs (AMD EPYC, Intel Xeon).", "HSE06 single point in VASP, 4 runs (164 atoms): 1,146 to 2,007 s each on 16 vCPUs (AMD EPYC)."]}